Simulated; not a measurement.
{"formula": "K3VCl7", "space_group": "Cm", "property": "Bader charges", "method": {"name": "r²SCAN+U+rVV10 (U = 1 eV on V), with Bader's analysis of the density", "program": "our DFT code", "known_error": "In our tests on over 100 crystals, our DFT code's and VASP's mean charges of an element differed by 0.01 e in the median, and by about 0.3 e at most, in perchlorates, where our DFT code's match a calculation with all the electrons."}, "notes": ["Sites are numbered by element in the order of the structure's list, and are given only where an element's atoms differ by 0.05 e or more.", "A Bader charge is not an oxidation state: in a salt it's usually smaller, and in an alloy it also counts how the atoms share the space.", "Our own script averages the atoms' charges, and gives any maximum of the density on a bond between two like atoms of a non-metal or metalloid to those atoms.", "The remaining notes are on the crystal's structure and ground state.", "In our tests on five chlorides and bromides, the gap in r²SCAN with a U was up to 1.5 eV too narrow.", "r²SCAN+U+rVV10 can choose the wrong magnetic order, or give one to a crystal that really has none.", "A U can give moments to a compound with one d electron that really has none, as it does the metal SrVO₃, and VO₂, whose ions really pair."], "caution": "The crystal's structure or ground state is in some doubt; see the notes after the results.", "structure": {"cell": {"a": 8.63, "b": 9.288, "c": 8.051, "beta": 107.75}, "sites": [["K", "2a", 0, 0, 0], ["K", "4b", 0.069, 0.2719, 0.551], ["V", "2a", 0.4853, 0, 0.0631], ["Cl", "2a", 0.3542, 0, 0.2871], ["Cl", "2a", 0.6128, 0, 0.8475], ["Cl", "2a", 0.8838, 0, 0.6013], ["Cl", "4b", 0.1545, 0.322, 0.2082], ["Cl", "4b", 0.3067, 0.1733, 0.9062]], "relaxed_in": "r²SCAN+U+rVV10 (U = 1 eV on V)", "starting_structure": "a calculated one from the Alexandria database"}, "values": {"mean_charges_e": {"K": 0.87, "V": 1.95, "Cl": -0.65}, "charges_of_unlike_sites_e": {"Cl1": -0.68, "Cl2": -0.63, "Cl3": -0.83, "Cl4": -0.59, "Cl5": -0.63}, "mean_basin_volumes_Å3": {"K": 21.8, "V": 8.3, "Cl": 31.2}}, "ground_state": {"method": "r²SCAN+U+rVV10", "program": "our DFT code", "energy_above_hull_meV_per_atom": 77, "magnetic_order": "ferromagnetic", "kind_of_order_is_decided_in_this_method": false}, "notes_on_the_results": {"notes": ["The basins leave out 5% of the cell, where the density is under 0.001 electrons per bohr³.", "The remaining notes are on the crystal's structure and ground state.", "The crystal's relaxation moved far from the starting structure.", "The magnetic order is undecided, since the lowest states are too close to rank with confidence."]}, "run_times": {"this_property": ["Our DFT code, r²SCAN+U+rVV10 single point with Bader charges (11 atoms, 128 k-points, spin-polarised): 27 s on 16 vCPUs (AMD EPYC)."]}}